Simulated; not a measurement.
{"series": "The ions of Sc(vinyl)₃₋ₙClₙ, in the gas", "what_changes": "the number of vinyl ligands that Cl replaces, n", "about": "These values are gathered from the members' own records, and the series may have further members that aren't given here. A pair of members is compared in the methods that have both. The methods disagree on it if two put it in opposite orders, each by more than any stated margin, and it's otherwise too close to tell if one is within that margin. Signs are counted likewise. A percentage is null where the mean size is within the margin. Agreement between methods doesn't show that they're right.", "quantities": [{"quantity": "the vertical ionisation energy, in eV", "methods_and_checks": ["Single points in PySCF, in a triple-zeta basis with diffuse functions (quadruple zeta for CCSD(T)), on ωB97X-D3(BJ) structures, with a shared spin–orbit shift and, unless the value is vertical, zero-point energy. A member may never have been made. The check that follows covers only the members that are marked as within it. On 24 measured vertical ionisation energies of transition metals' compounds (d⁰ and d¹⁰ halides and oxides, metallocenes and two carbonyls), ωB97M-V is off by a mean of 0.22 eV (2.3%), which passes the limit of 5% that was set beforehand, as do its trends."], "members": [{"member": "Sc(vinyl)3", "note": "Sc(vinyl)3 has 3 further Sc–C contacts at a bonding distance (2.46, 2.47 Å) and 3 further Sc–H contacts at a bonding distance (2.18, 2.19 Å).", "ωB97M-V": 9.07, "PBE0-D3(BJ)": 8.69, "r²SCAN-D4": 8.44, "B2GP-PLYP-D3(BJ)": 9.01, "CCSD(T)": 9.03}, {"member": "Sc(vinyl)Cl2", "note": "Sc(vinyl)Cl2 has 1 further Sc–C contact at a bonding distance (2.43 Å) and 1 further Sc–H contact at a bonding distance (2.16 Å).", "ωB97M-V": 10.34, "PBE0-D3(BJ)": 10.1, "r²SCAN-D4": 9.88, "B2GP-PLYP-D3(BJ)": 10.24, "CCSD(T)": 10.27}, {"member": "ScCl3", "ωB97M-V": 11.67, "PBE0-D3(BJ)": 11.17, "r²SCAN-D4": 10.9, "B2GP-PLYP-D3(BJ)": 11.5, "CCSD(T)": 11.76}], "agreement": {"margin": 0.05, "all methods": {"on_each_member's_sign": {"agree": 3, "disagree": 0}, "on_each_pair's_order": {"agree": 3, "disagree": 0}}, "PBE0-D3(BJ) against ωB97M-V": {"on_each_member's_sign": {"agree": 3, "disagree": 0}, "on_each_pair's_order": {"agree": 3, "disagree": 0}, "mean_difference": -0.373, "mean_absolute_difference_as_percent_of_the_mean_size": 3.6, "mean_absolute_difference_in_changes_between_members_as_percent_of_their_mean_size": 10.0}, "r²SCAN-D4 against ωB97M-V": {"on_each_member's_sign": {"agree": 3, "disagree": 0}, "on_each_pair's_order": {"agree": 3, "disagree": 0}, "mean_difference": -0.62, "mean_absolute_difference_as_percent_of_the_mean_size": 6.0, "mean_absolute_difference_in_changes_between_members_as_percent_of_their_mean_size": 11.9}, "B2GP-PLYP-D3(BJ) against ωB97M-V": {"on_each_member's_sign": {"agree": 3, "disagree": 0}, "on_each_pair's_order": {"agree": 3, "disagree": 0}, "mean_difference": -0.11, "mean_absolute_difference_as_percent_of_the_mean_size": 1.1, "mean_absolute_difference_in_changes_between_members_as_percent_of_their_mean_size": 4.2}, "CCSD(T) against ωB97M-V": {"on_each_member's_sign": {"agree": 3, "disagree": 0}, "on_each_pair's_order": {"agree": 3, "disagree": 0}, "mean_difference": -0.00667, "mean_absolute_difference_as_percent_of_the_mean_size": 0.6, "mean_absolute_difference_in_changes_between_members_as_percent_of_their_mean_size": 6.2}}}, {"quantity": "the adiabatic ionisation energy, in eV", "methods_and_checks": ["Single points in PySCF, in a triple-zeta basis with diffuse functions (quadruple zeta for CCSD(T)), on ωB97X-D3(BJ) structures, with a shared spin–orbit shift and, unless the value is vertical, zero-point energy. A member may never have been made. Each ion has the lowest form that any start reached. Other isomers weren't searched for, and may lie lower. The check that follows covers only the members that are marked as within it. On 23 measured adiabatic ionisation energies of transition metals' compounds (small oxides, carbonyls, Cp compounds and three monofluorides), ωB97M-V is off by a mean of 0.22 eV (2.9%), which passes the limit of 5% that was set beforehand, as do its trends."], "members": [{"member": "Sc(vinyl)3", "note": "Sc(vinyl)3 has 3 further Sc–C contacts at a bonding distance (2.46, 2.47 Å) and 3 further Sc–H contacts at a bonding distance (2.18, 2.19 Å). Sc(vinyl)3⁺ has 1 new C–C contact at a bonding distance (1.44 Å). So this value isn't comparable with an intact ion's.", "ωB97M-V": 5.38, "PBE0-D3(BJ)": 5.04, "r²SCAN-D4": 5.1, "B2GP-PLYP-D3(BJ)": 5.39, "CCSD(T)": 5.61}, {"member": "Sc(vinyl)Cl2", "note": "Sc(vinyl)Cl2 has 1 further Sc–C contact at a bonding distance (2.43 Å) and 1 further Sc–H contact at a bonding distance (2.16 Å). Sc(vinyl)Cl2⁺ has 1 stretched or broken Sc–H bond (3.11 Å). So this value isn't comparable with an intact ion's.", "ωB97M-V": 9.1, "PBE0-D3(BJ)": 8.93, "r²SCAN-D4": 8.84, "B2GP-PLYP-D3(BJ)": 9.05, "CCSD(T)": 9.18}, {"member": "ScCl3", "ωB97M-V": 10.93, "PBE0-D3(BJ)": 10.73, "r²SCAN-D4": 10.65, "B2GP-PLYP-D3(BJ)": 10.95, "CCSD(T)": 11.06}], "agreement": {"margin": 0.05, "all methods": {"on_each_member's_sign": {"agree": 3, "disagree": 0}, "on_each_pair's_order": {"agree": 3, "disagree": 0}}, "PBE0-D3(BJ) against ωB97M-V": {"on_each_member's_sign": {"agree": 3, "disagree": 0}, "on_each_pair's_order": {"agree": 3, "disagree": 0}, "mean_difference": -0.237, "mean_absolute_difference_as_percent_of_the_mean_size": 2.8, "mean_absolute_difference_in_changes_between_members_as_percent_of_their_mean_size": 3.1}, "r²SCAN-D4 against ωB97M-V": {"on_each_member's_sign": {"agree": 3, "disagree": 0}, "on_each_pair's_order": {"agree": 3, "disagree": 0}, "mean_difference": -0.273, "mean_absolute_difference_as_percent_of_the_mean_size": 3.2, "mean_absolute_difference_in_changes_between_members_as_percent_of_their_mean_size": 0.4}, "B2GP-PLYP-D3(BJ) against ωB97M-V": {"on_each_member's_sign": {"agree": 3, "disagree": 0}, "on_each_pair's_order": {"agree": 3, "disagree": 0}, "mean_difference": -0.00667, "mean_absolute_difference_as_percent_of_the_mean_size": 0.3, "mean_absolute_difference_in_changes_between_members_as_percent_of_their_mean_size": 1.3}, "CCSD(T) against ωB97M-V": {"on_each_member's_sign": {"agree": 3, "disagree": 0}, "on_each_pair's_order": {"agree": 3, "disagree": 0}, "mean_difference": 0.147, "mean_absolute_difference_as_percent_of_the_mean_size": 1.7, "mean_absolute_difference_in_changes_between_members_as_percent_of_their_mean_size": 2.7}}}, {"quantity": "the adiabatic electron affinity, in eV", "methods_and_checks": ["Single points in PySCF, in a triple-zeta basis with diffuse functions (quadruple zeta for CCSD(T)), on ωB97X-D3(BJ) structures, with a shared spin–orbit shift and, unless the value is vertical, zero-point energy. A member may never have been made. Each ion has the lowest form that any start reached. Other isomers weren't searched for, and may lie lower. The check that follows covers only the members that are marked as within it. On 36 measured adiabatic electron affinities of transition metals' compounds (mostly oxides and carbonyls, with only two halides), ωB97M-V is off by a mean of 0.20 eV (9.8%), which passes the limit of 12% that was set beforehand, as do its trends."], "members": [{"member": "Sc(vinyl)3", "note": "Sc(vinyl)3 has 3 further Sc–C contacts at a bonding distance (2.46, 2.47 Å) and 3 further Sc–H contacts at a bonding distance (2.18, 2.19 Å). Sc(vinyl)3⁻ has 2 stretched or broken Sc–H bonds (3.02, 3.33 Å). So this value isn't comparable with an intact ion's.", "ωB97M-V": 0.22, "PBE0-D3(BJ)": 0.32, "r²SCAN-D4": 0.26, "B2GP-PLYP-D3(BJ)": 0.24, "CCSD(T)": 0.21}, {"member": "Sc(vinyl)Cl2", "note": "Sc(vinyl)Cl2 has 1 further Sc–C contact at a bonding distance (2.43 Å) and 1 further Sc–H contact at a bonding distance (2.16 Å). Sc(vinyl)Cl2⁻ has 1 stretched or broken Sc–H bond (3.08 Å). So this value isn't comparable with an intact ion's.", "ωB97M-V": 1.28, "PBE0-D3(BJ)": 1.26, "r²SCAN-D4": 1.21, "B2GP-PLYP-D3(BJ)": 1.18, "CCSD(T)": 1.13}, {"member": "ScCl3", "ωB97M-V": 1.92, "PBE0-D3(BJ)": 1.86, "r²SCAN-D4": 1.83, "B2GP-PLYP-D3(BJ)": 1.79, "CCSD(T)": 1.75}], "agreement": {"margin": 0.05, "all methods": {"on_each_member's_sign": {"agree": 3, "disagree": 0}, "on_each_pair's_order": {"agree": 3, "disagree": 0}}, "PBE0-D3(BJ) against ωB97M-V": {"on_each_member's_sign": {"agree": 3, "disagree": 0}, "on_each_pair's_order": {"agree": 3, "disagree": 0}, "mean_difference": 0.00667, "mean_absolute_difference_as_percent_of_the_mean_size": 5.3, "mean_absolute_difference_in_changes_between_members_as_percent_of_their_mean_size": 9.4}, "r²SCAN-D4 against ωB97M-V": {"on_each_member's_sign": {"agree": 3, "disagree": 0}, "on_each_pair's_order": {"agree": 3, "disagree": 0}, "mean_difference": -0.04, "mean_absolute_difference_as_percent_of_the_mean_size": 5.8, "mean_absolute_difference_in_changes_between_members_as_percent_of_their_mean_size": 7.6}, "B2GP-PLYP-D3(BJ) against ωB97M-V": {"on_each_member's_sign": {"agree": 3, "disagree": 0}, "on_each_pair's_order": {"agree": 3, "disagree": 0}, "mean_difference": -0.07, "mean_absolute_difference_as_percent_of_the_mean_size": 7.3, "mean_absolute_difference_in_changes_between_members_as_percent_of_their_mean_size": 8.8}, "CCSD(T) against ωB97M-V": {"on_each_member's_sign": {"agree": 3, "disagree": 0}, "on_each_pair's_order": {"agree": 3, "disagree": 0}, "mean_difference": -0.11, "mean_absolute_difference_as_percent_of_the_mean_size": 9.6, "mean_absolute_difference_in_changes_between_members_as_percent_of_their_mean_size": 9.4}}}, {"quantity": "the peak of the total cross section for ionisation by electrons, in Å²", "methods_and_checks": ["The binary-encounter-Bethe (BEB) model, on PySCF's Hartree–Fock orbitals with its threshold moved to DFT's ionisation energy, or on G₀W₀'s levels from ωB97X-D3(BJ). Both have core potentials beyond Ne. On 1 measured peak cross section of a transition metal's compound, BEB on Hartree–Fock's levels is off by 0.30 Å² (2.0%), but that is too few to judge."], "members": [{"member": "Sc(vinyl)3", "note": "Sc(vinyl)3 has 3 further Sc–C contacts at a bonding distance (2.46, 2.47 Å) and 3 further Sc–H contacts at a bonding distance (2.18, 2.19 Å).", "BEB on Hartree–Fock's levels": 18.6, "BEB on G₀W₀'s levels": 20.2}, {"member": "Sc(vinyl)Cl2", "note": "Sc(vinyl)Cl2 has 1 further Sc–C contact at a bonding distance (2.43 Å) and 1 further Sc–H contact at a bonding distance (2.16 Å).", "BEB on Hartree–Fock's levels": 14.1, "BEB on G₀W₀'s levels": 15.6}, {"member": "ScCl3", "BEB on Hartree–Fock's levels": 12.2, "BEB on G₀W₀'s levels": 13.6}], "agreement": {"BEB on G₀W₀'s levels against BEB on Hartree–Fock's levels": {"on_each_member's_sign": {"agree": 3, "disagree": 0}, "on_each_pair's_order": {"agree": 3, "disagree": 0}, "mean_difference": 1.5, "mean_absolute_difference_as_percent_of_the_mean_size": 10.0, "mean_absolute_difference_in_changes_between_members_as_percent_of_their_mean_size": 3.1}}}, {"quantity": "the mean static electronic polarisability, in Å³", "methods_and_checks": ["ωB97M-V without its VV10 term, in PySCF, with all electrons in x2c-TZVPPall and diffuse functions. The polarisability is the electronic part alone, from the dipole in small static fields. The check that follows covers only the members that are marked as within it. On 16 measured polarisabilities (of hydrides, halides, three metallocenes and OsO4), ωB97M-V is off by a mean of 0.31 Å³ (3.6%), which passes the limit of 6% that was set beforehand, as do its trends."], "members": [{"member": "Sc(vinyl)3", "note": "Sc(vinyl)3 has 3 further Sc–C contacts at a bonding distance (2.46, 2.47 Å) and 3 further Sc–H contacts at a bonding distance (2.18, 2.19 Å).", "ωB97M-V": 15.8}, {"member": "Sc(vinyl)Cl2", "note": "Sc(vinyl)Cl2 has 1 further Sc–C contact at a bonding distance (2.43 Å) and 1 further Sc–H contact at a bonding distance (2.16 Å).", "ωB97M-V": 12.6}, {"member": "ScCl3", "ωB97M-V": 11.2}]}]}